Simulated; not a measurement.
{"formula": "Li2DyTmSe4", "space_group": "P2/m", "property": "refractive index and optical absorption", "method": {"name": "r²SCAN by independent particles, moved to HSE06's gap, without excitons, local fields, phonons or spin–orbit coupling", "program": "our DFT code", "known_error": "We have no test with 4f electrons held in the core, and in our tests on 54 other crystals with direct gaps over 1.2 eV, it missed the refractive index measured below the gap by 3% on average."}, "notes": ["The 4f electrons of Dy and Tm are held in the core, so every transition from or to them is missing, and the real crystal can absorb light below these onsets.", "The onsets share the error of HSE06's gap. In our tests on six semiconductors with 4f electrons in the core, HSE06's gap was narrower than the measured one, mostly an edge of absorption, by 0.35 eV on average and by up to 0.6.", "The remaining notes are on the crystal's structure and ground state.", "Dy and Tm are calculated as trivalent, with their 4f electrons held in the core, so those moments and levels are left out. Their PAW files are pslibrary's, regenerated with an added f projector that was set by agreement with VASP.", "Tm's empty 4f level may really lie below the conduction band, and narrow the gap.", "The gap in r²SCAN is usually too narrow, unless a real 4f level lies inside it."], "structure": {"cell": {"a": 6.882, "b": 4.028, "c": 6.977, "beta": 109.75}, "sites": [["Li", "1a", 0, 0, 0], ["Li", "1f", 0, 0.5, 0.5], ["Dy", "1e", 0.5, 0.5, 0], ["Tm", "1g", 0.5, 0, 0.5], ["Se", "2m", 0.2494, 0, 0.7469], ["Se", "2n", 0.2509, 0.5, 0.2533]], "relaxed_in": "r²SCAN", "starting_structure": "a calculated one from the Alexandria database"}, "values": {"refractive_index_at_long_wavelengths": 2.47, "electronic_permittivity": 6.09, "refractive_index_at_589_nm": 2.64, "refractive_index_at_589_nm_by_polarisation": {"perpendicular to the bc plane": 2.53, "along b": 2.68, "along c": 2.69}, "birefringence_at_long_wavelengths": 0.11, "birefringence_at_589_nm": 0.152, "abbe_number": null, "onset_of_direct_absorption_at_1_per_μm_eV": 3.55, "onset_above_band_gap_eV": 1.15, "onset_of_direct_absorption_at_10_per_μm_eV": 3.6, "direct_absorption_at_589_nm_per_μm": 0, "efficiency_of_an_ideal_solar_cell_0.5_μm_thick_by_direct_absorption_percent": 1.2}, "ground_state": {"method": "r²SCAN", "program": "our DFT code", "energy_above_hull_meV_per_atom": 1, "magnetic_order_without_4f_moments": "none"}, "notes_on_the_results": {"notes": ["Every transition is moved up by 0.39 eV, which makes the least direct gap 2.41 eV, as in HSE06. That is also its band gap, to within 0.02 eV.", "The transition across r²SCAN's least direct gap, at Γ, is forbidden or nearly so: its Kane energy 2|p|²/m is under 0.01 eV. The first transition at that point whose mean Kane energy is 1 eV or more lies 1.18 eV higher.", "Direct absorption that is under 1 per μm, but can still matter in a thick piece, begins at the least direct gap of 2.41 eV.", "The polarisations' onsets lie close together: their spread, from where one reaches 1 per μm to where all do, is 0.02 eV.", "Up to 9 eV, the mean ε₂, smoothed by 0.1 eV, has peaks of 12 at 4.0 eV and 11 at 7.1 eV.", "The mean index rises by 0.1482 from 656 to 486 nm, for an Abbe number of 11.0, which doesn't count, since the crystal absorbs at or near those wavelengths.", "Sunlight (AM1.5G) offers 7.5 mA/cm² above the band gap of 2.40 eV, of which a film 500 nm thick on a mirror, with no reflection at its front, absorbs 0.6. With only the radiative loss of a perfect absorber with that gap, a film's efficiency would be 1.2%."]}, "run_times": {"this_property": ["Our DFT code, HSE06 single point with band energies (8 atoms, 54 k-points, bands at 3 k-points): 99 s on 16 vCPUs (Intel Xeon).", "Our DFT code, r²SCAN single point with independent-particle optics (8 atoms, 96 k-points, 24-point k-mesh for the optics, 91 bands, k·p interpolation between the k-points): 91 s on 4 vCPUs (Intel Xeon).", "Our DFT code, r²SCAN single point with independent-particle optics (8 atoms, 96 k-points, 1 k-point for the optics, 25 empty bands): 22 s on 4 vCPUs (Intel Xeon).", "Together these used 34 vCPU-minutes."]}}